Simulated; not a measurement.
{"formula": "Cs2MnGaS4", "space_group": "Fddd", "property": "Bader charges", "method": {"name": "r²SCAN+rVV10, with Bader's analysis of the density", "program": "our DFT code", "known_error": "In our tests on over 100 crystals, our DFT code's and VASP's mean charges of an element differed by 0.01 e in the median, and by about 0.3 e at most, in perchlorates, where our DFT code's match a calculation with all the electrons."}, "notes": ["A Bader charge is not an oxidation state: in a salt it's usually smaller, and in an alloy it also counts how the atoms share the space.", "Our own script averages the atoms' charges, and gives any maximum of the density on a bond between two like atoms of a non-metal or metalloid to those atoms.", "The remaining notes are on the crystal's structure and ground state.", "Without a U, the gap in r²SCAN+rVV10 of a compound with moments on an open d shell can be several times too narrow.", "r²SCAN+rVV10 can choose the wrong magnetic order, or give one to a crystal that really has none."], "values": {"mean_charges_e": {"Cs": 0.83, "Mn": 1.22, "Ga": 1.28, "S": -1.04}, "mean_basin_volumes_Å3": {"Cs": 38.9, "Mn": 12.4, "Ga": 12.6, "S": 34.9}}, "structure": {"origin_choice": 2, "cell": {"a": 5.907, "b": 13.925, "c": 23.661}, "sites": [["Cs", "16g", 0.125, 0.125, 0.3009], ["Mn", "8a", 0.125, 0.125, 0.125], ["Ga", "8b", 0.125, 0.125, 0.625], ["S", "32h", 0.1266, 0.2785, 0.4218]], "relaxed_in": "r²SCAN+rVV10", "starting_structure": "a calculated one from the Alexandria database"}, "ground_state": {"method": "r²SCAN+rVV10", "program": "our DFT code", "energy_above_hull_meV_per_atom": 68, "magnetic_order": "antiferromagnetic"}, "run_times": {"this_property": ["Our DFT code, r²SCAN+rVV10 single point with Bader charges (32 atoms, 180 k-points, spin-polarised): 6.9 min on 16 vCPUs (Intel Xeon)."]}}